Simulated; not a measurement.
{"formula": "Rb2KHg2F7", "space_group": "I4/mmm", "property": "electric field gradients and quadrupole couplings", "method": {"name": "r²SCAN", "program": "dft", "known_error": "These runs use's own PAW data, which differ from the ground state's."}, "notes": ["The gradients are for atoms at rest. Vzz is the tensor's principal value of largest size. A coupling is the size of eQVzz/h, for the isotope's tabulated quadrupole moment Q (Stone, IAEA, INDC(NDS)-0833, 2021). A site's number counts its element's sites in the structure's order.", "Spin–orbit coupling is left out, which can move the gradients at and beside Hg. In our tests it moved some heavy elements' by next to nothing, and Bi's in Bi₂Se₃ by over half.", "We haven't compared a gradient at Hg with measurement, so the known error doesn't cover it.", "The remaining notes are on the crystal's structure and ground state.", "The gap of a halide in r²SCAN is typically 25 to 35% too narrow, by our tests.", "With spin–orbit coupling a gap in r²SCAN is usually too narrow, so it needn't be nearer the real one than the gap without."], "values": {"sites": {"Rb": {"Vzz_1e21_V_per_m2": -3.81, "asymmetry": 0.0, "isotope": "87Rb", "quadrupole_coupling_size_MHz": 12.3, "highest_NQR_line_MHz": 6.16}, "K": {"Vzz_1e21_V_per_m2": 0.43, "asymmetry": 0.0, "isotope": "39K", "quadrupole_coupling_size_MHz": 0.628, "highest_NQR_line_MHz": 0.314}, "Hg": {"Vzz_1e21_V_per_m2": -6.97, "asymmetry": 0.0, "Vzz_axis": "along c (towards a neighbouring F)", "isotope": "201Hg", "quadrupole_coupling_size_MHz": 65.2, "highest_NQR_line_MHz": 32.6}, "F1": {"Vzz_1e21_V_per_m2": 11.9, "asymmetry": 0.0}, "F2": {"Vzz_1e21_V_per_m2": 7.47, "asymmetry": 0.0}, "F3": {"Vzz_1e21_V_per_m2": 10.0, "asymmetry": 0.06}}}, "structure": {"cell": {"a": 4.555, "c": 22.527}, "sites": [["Rb", "4e", 0, 0, 0.1809], ["K", "2a", 0, 0, 0], ["Hg", "4e", 0, 0, 0.4001], ["F", "2b", 0, 0, 0.5], ["F", "4e", 0, 0, 0.3009], ["F", "8g", 0, 0.5, 0.0939]], "relaxed_in": "r²SCAN", "starting_structure": "a calculated one from the Alexandria database"}, "ground_state": {"method": "r²SCAN", "program": "dft", "energy_above_hull_meV_per_atom": 28, "magnetic_order": "none"}, "run_times": {"this_property": ["r²SCAN single point with electric field gradients (12 atoms, 243 k-points): 12 s on 4 vCPUs (Intel Xeon)."]}}